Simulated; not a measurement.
{"formula": "CaIn2O4", "space_group": "Fd-3m", "property": "point defect", "of": {"defect": "In on Ca's site"}, "method": {"name": "HSE06 supercell at one k-point, with the atoms held where r²SCAN left them after a search in PBEsol, and corrected for its size", "program": "VASP 6.6.1, with our DFT code for the band gap and the permittivities, and pydefect 0.10.1 for the correction", "known_error": "This sort of defect wasn't checked systematically, but donors' levels deeper than 0.1 eV were 0.3 eV from measured ones on average, and anion vacancies' 0.5 eV."}, "notes": ["Charges from +1 to −1 were calculated, in a supercell of 84 atoms whose images lie 11.4 Å apart. There, at one mean-value k-point, away from Γ, VASP relaxed nine defect structures with PBEsol, and then, with r²SCAN, the best at each charge that the defect held. A relaxation stops, often at its first step in the second functional, once it is predicted to gain under 4 meV more in the first or 8 meV in the second, and that gain is counted. One that runs out of steps may have up to 50 meV left. The size correction (after Kumagai and Oba) uses a static permittivity of 9.3.", "Only the nearest neighbours are listed, so longer bonds may be left out.", "The remaining notes are on the crystal's structure and ground state.", "The gap in r²SCAN is typically 20 to 30% too narrow, by our tests."], "caution": "Some of these results are doubtful; see the notes after them.", "structure": {"origin_choice": 2, "cell": {"a": 9.28}, "sites": [["Ca", "8a", 0.125, 0.125, 0.125], ["In", "16d", 0.5, 0.5, 0.5], ["O", "32e", 0.264, 0.264, 0.264]], "relaxed_in": "r²SCAN", "starting_structure": "a calculated one from the Materials Project"}, "values": {"host_band_gap_eV": 3.56, "stable_charges": [1, 0], "further_charges_may_be_stable": true, "transition_levels": [{"charges": "+1/0", "above_valence_band_eV": 3.51, "below_conduction_band_eV": 0.05, "kind": "shallow donor"}]}, "ground_state": {"method": "r²SCAN", "program": "our DFT code", "energy_above_hull_meV_per_atom": 16, "magnetic_order": "none"}, "notes_on_the_results": {"notes": ["VASP then ran HSE06 on three of the defect's structures and on the perfect cell, with the atoms held. Those are the states that were stable in r²SCAN or might become so, and the hybrid hasn't tested any other charge. The valence-band top is the perfect cell's highest level, moved by r²SCAN's step from its k-point to the true top, and the gap of 3.6 eV is HSE06's by our DFT code.", "As the Fermi level rises through the gap, the defect's charge goes from +1 to 0. (+1/0) is shallow: no deeper state of its electron was found, and a hydrogen-like model with a calculated band mass of 0.32 free-electron masses binds it by roughly 0.05 eV. No negative state was found to be stable in the gap (but no starting structure put a second electron into the first one's distortion).", "Counting from the valence-band top, the study from r²SCAN's energies, in the same gap, has (+1/0) at 3.40 eV. That study's energy at a charge of 0 isn't plain r²SCAN's, whose self-interaction tends to spread a carrier. The trapped electron's energy is taken from its orbital, as calculated in the same structure without that carrier. Not all of that study's levels are settled.", "At a charge of +1, it has 4 O at 2.09 Å, where Ca had 4 O at 2.23 Å.", "At a charge of 0, HSE06 leaves a force of 0.7 eV/Å, net of any in the perfect cell, on an atom of a localised state that misses being stable by 0.31 eV, so that state might gain up to some tenths of an eV by relaxing.", "At a charge of −1 the extra electrons spread widely from each of the search's usual starting structures that settled in PBEsol, whose conduction band lies too low. So three distorted starting structures were relaxed again at a k-point where that band lies 0.86 eV higher. None gave a settled structure with those electrons localised in the gap. A DX centre isn't ruled out.", "These further numbers aren't settled. Another state at a charge of 0 isn't counted, since a carrier has a wide orbital, which in so small a cell gains too much by exchange with itself. If it is counted, then by HSE06's own states, at +1 and 0, (+1/0) lies 0.13 eV inside the conduction band. The energy of so spread an electron depends on the cell. At its one k-point, the perfect crystal's lowest empty level lies 0.72 eV above the conduction-band bottom, and the electron gains up to 0.11 eV by exchange with itself.", "A shallow level's depth isn't the hybrid's own, since the model takes its mass and permittivity from the study in r²SCAN. HSE06 often makes so wide a gap too narrow, by a few tenths of an eV or, in the widest, by over 2 eV, so levels may lie further from one edge or both than is given, and one just inside the true gap may be missed.", "The remaining notes are on the crystal's structure and ground state.", "The crystal lies 16 meV per atom above another structure of this formula, one built by analogy with a form of SrIn₂O₄, in space group Pnma."]}, "run_times": {"this_property": ["Our DFT code, r²SCAN single point (14 atoms, 4×4×4 k-mesh): 6 s on 4 vCPUs (Intel Xeon).", "Our DFT code, HSE06 single point with band energies (14 atoms, 4×4×4 k-mesh, bands at 1 k-point): 21 s on 16 vCPUs (Intel Xeon).", "Our DFT code, r²SCAN single point with band energies (14 atoms, 5×5×5 k-mesh, bands at 4 k-points): 4 s on 4 vCPUs (Intel Xeon 6975P-C).", "Our DFT code, r²SCAN DFPT Γ-point phonons, permittivity and Born charges with their ground state (14 atoms, 4×4×4 k-mesh, further k-points of its own for the field's response): 55 s on 4 vCPUs (Intel Xeon 6975P-C).", "pydefect, finite-size charge corrections, 13 runs: 2 to 4 s each on 4 vCPUs (AMD EPYC), summing to 38 s.", "Its runs, timed or not, include those on the perfect crystal, and the semilocal search for the defect's structures."]}}